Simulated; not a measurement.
{"material": "Ca(111) on TaB(111) (CrB structure)", "family": "metal films on borides", "design": {"metal": "Ca(111)", "substrate": "TaB(111)"}, "interface": "Ca(111) on TaB(111) (CrB structure)", "metal_structure": "fcc", "model": "A clean film on a clean face, at 0 K. It is strained to a common cell with at least six of its atoms to a layer, and never to a smaller one or a multiple of that, even where the two lattices match, so it usually meets the face at many different sites. The work of adhesion is the work to part them, or twice the metal's surface energy if that is less. The contact angle follows from it by the Young–Dupré equation.", "method": "r²SCAN+rVV10 with PAW at 450 eV, in the DFT code. The learned potential PET-MAD searched for the face's reconstruction and the film's placing, and DFT relaxed the lowest that it found, with the ceramic's lower half held and the film's outer layers rigid. There is no dipole correction. Each material's crystal and surface energy, and an insulator's band edges, were calculated once beforehand, and aren't among this design's timed runs.", "check_against_measurements": {"summary": "The work of adhesion was compared with published wetting, mostly read at second hand (Samsonov 1973, Passerone 2006 and 2007, and others). Nearly all is of liquid drops, whose works were divided by 0.78, the median ratio of the liquids' measured tensions to the calculated surface energies. On 18 pairs, changes were 1.21 J/m² off, against 1.36 for predicting none. All 18 were calculated to wet fully, though 13 were measured at over 90°, perhaps on oxidised faces. Each value is then twice the metal's surface energy, whatever the substrate. With one disputed pair, Cu on TiB₂, the method is no better than predicting no change. The height is unchecked. Those pairs are all on TiB₂, ZrB₂ and HfB₂, so the other borides are unchecked, as are films of Sb, Bi and compounds.", "properties": {"work of adhesion": {"bar": "missed, with an error in a change of 1.21 J/m² where at most 0.45 was allowed, and 55% of signs right where 80% were needed", "least_change_taken_as_resolved": "1.3 J/m²"}}}, "warnings": ["To fit the cell, the film is strained by over 7% in one direction, far more than a thick film would hold. The work to part is that strained film's, while the metal's surface energy, which sets the contact angle and caps the work of adhesion, is the unstrained one."], "work_of_adhesion_J_per_m2": 1.12, "work_to_part_J_per_m2": 2.35, "work_to_part_before_sides_relax_J_per_m2": 2.48, "work_to_part_by_PET_MAD_J_per_m2": 2.23, "given_back_as_sides_relax_J_per_m2": {"film": 0.09, "ceramic": 0.04}, "contact_angle_degrees": 0, "metal_surface_energy_J_per_m2": 0.56, "ceramic_surface_energy_mean_of_both_faces_J_per_m2": 3.65, "first_layer_above_highest_ceramic_atom_angstrom": 2.28, "first_layer_to_nearest_ceramic_atom": {"Ca–B": {"least_angstrom": 2.52, "mean_angstrom": 2.75, "film_atoms": 6, "film_atoms_near_the_least": 5, "near_means_within_angstrom": 0.35}, "Ca–Ta": {"least_angstrom": 3.17, "mean_angstrom": 3.28, "film_atoms": 6, "film_atoms_near_the_least": 6, "near_means_within_angstrom": 0.35}}, "in_the_top_angstrom_of_a_cell_of_the_bare_face": "2 B and 2 Ta", "area_angstrom2": 81.4, "film_principal_strains": [0.0701, -0.0491], "angle_as_laid_between_film_shortest_in_plane_bond_and_face_shortest_repeat_degrees": 10.6, "k_mesh": [4, 2, 1], "crystals": ["TaB is indexed in Cmcm, with a = 3.272 Å, b = 8.666 Å, c = 3.150 Å, as DFT relaxed it. It started from the Crystallography Open Database's entry 2310099, which PET-MAD relaxed first."], "structure_relaxed_by_PET_MAD": {"cell_angstrom": [[-5.788, -4.393, 0.0], [6.952, -8.785, 0.0], [0.0, 0.0, 30.303]], "elements": ["B", "B", "B", "B", "Ta", "Ta", "Ta", "Ta", "Ta", "Ta", "Ta", "Ta", "B", "B", "B", "B", "B", "B", "B", "B", "Ta", "Ta", "Ta", "Ta", "Ta", "Ta", "Ta", "Ta", "B", "B", "B", "B", "B", "B", "B", "B", "Ta", "Ta", "Ta", "Ta", "Ta", "Ta", "Ta", "Ta", "B", "B", "B", "B", "B", "B", "B", "B", "Ta", "Ta", "Ta", "Ta", "Ta", "Ta", "Ta", "Ta", "B", "B", "B", "B", "Ca", "Ca", "Ca", "Ca", "Ca", "Ca", "Ca", "Ca", "Ca", "Ca", "Ca", "Ca", "Ca", "Ca", "Ca", "Ca", "Ca", "Ca", "Ca", "Ca", "Ca", "Ca", "Ca", "Ca"], "positions_angstrom": [[-1.093, -4.854, 5.5], [0.063, -0.462, 5.5], [2.383, -9.247, 5.5], [3.539, -4.854, 5.5], [2.335, -6.908, 5.654], [-2.296, -6.908, 5.654], [-1.14, -2.515, 5.654], [1.18, -11.3, 5.654], [0.038, -8.632, 6.122], [1.194, -4.24, 6.122], [-3.438, -4.24, 6.122], [4.67, -8.632, 6.122], [-0.056, -6.254, 6.036], [1.1, -1.862, 6.036], [3.42, -10.647, 6.036], [4.576, -6.254, 6.036], [-1.07, -7.149, 7.627], [0.086, -2.756, 7.627], [2.406, -11.541, 7.627], [3.562, -7.149, 7.627], [-1.175, -4.769, 7.821], [-0.019, -0.377, 7.821], [2.301, -9.162, 7.821], [3.457, -4.769, 7.821], [1.18, -6.524, 8.265], [-3.451, -6.524, 8.265], [-2.296, -2.131, 8.265], [0.024, -10.916, 8.265], [-0.09, -8.538, 8.452], [1.066, -4.145, 8.452], [-3.566, -4.145, 8.452], [4.542, -8.538, 8.452], [0.093, -5.036, 9.847], [-4.541, -5.029, 9.844], [3.566, -9.42, 9.857], [-1.063, -9.423, 9.865], [-1.17, -7.049, 10.037], [-0.016, -2.656, 10.023], [2.306, -11.438, 10.028], [3.46, -7.047, 10.042], [1.184, -8.794, 10.442], [2.338, -4.405, 10.468], [-2.295, -4.409, 10.447], [5.818, -8.8, 10.417], [1.084, -6.419, 10.647], [-3.562, -6.422, 10.647], [-2.404, -2.029, 10.646], [-0.082, -10.813, 10.648], [0.082, -7.303, 12.262], [1.236, -2.899, 12.144], [-3.372, -2.925, 12.155], [4.748, -7.325, 12.164], [-0.006, -4.93, 12.182], [-4.647, -4.929, 12.196], [3.464, -9.339, 12.234], [-1.159, -9.345, 12.234], [2.34, -6.692, 12.657], [-2.311, -6.692, 12.618], [-1.145, -2.28, 12.596], [1.199, -11.07, 12.612], [1.129, -8.704, 12.728], [2.276, -4.3, 12.835], [-2.307, -4.326, 12.77], [5.794, -8.722, 12.672], [-4.738, -6.819, 14.883], [-3.324, -3.109, 14.915], [-2.528, -9.389, 15.301], [-0.629, -5.839, 15.148], [-0.536, -12.509, 15.024], [1.424, -8.898, 15.251], [-1.012, -3.071, 18.313], [-5.106, -3.79, 18.357], [1.289, -6.032, 18.465], [-2.758, -6.718, 18.374], [3.607, -8.952, 18.473], [-0.459, -9.679, 18.521], [-2.841, -4.237, 21.6], [-1.106, -0.577, 21.6], [-0.524, -7.166, 21.6], [1.211, -3.505, 21.6], [1.793, -10.094, 21.6], [3.528, -6.434, 21.6], [-4.771, -5.702, 24.803], [-3.035, -2.041, 24.803], [-2.453, -8.63, 24.803], [-0.718, -4.97, 24.803], [-0.136, -11.558, 24.803], [1.599, -7.898, 24.803]]}, "structure_relaxed_by_DFT": {"cell_angstrom": [[-5.788, -4.393, 0.0], [6.952, -8.785, 0.0], [0.0, 0.0, 30.303]], "elements": ["B", "B", "B", "B", "Ta", "Ta", "Ta", "Ta", "Ta", "Ta", "Ta", "Ta", "B", "B", "B", "B", "B", "B", "B", "B", "Ta", "Ta", "Ta", "Ta", "Ta", "Ta", "Ta", "Ta", "B", "B", "B", "B", "B", "B", "B", "B", "Ta", "Ta", "Ta", "Ta", "Ta", "Ta", "Ta", "Ta", "B", "B", "B", "B", "B", "B", "B", "B", "Ta", "Ta", "Ta", "Ta", "Ta", "Ta", "Ta", "Ta", "B", "B", "B", "B", "Ca", "Ca", "Ca", "Ca", "Ca", "Ca", "Ca", "Ca", "Ca", "Ca", "Ca", "Ca", "Ca", "Ca", "Ca", "Ca", "Ca", "Ca", "Ca", "Ca", "Ca", "Ca", "Ca", "Ca"], "positions_angstrom": [[-1.093, -4.854, 5.5], [0.063, -0.462, 5.5], [2.383, -9.247, 5.5], [3.539, -4.854, 5.5], [2.335, -6.908, 5.654], [-2.296, -6.908, 5.654], [-1.14, -2.515, 5.654], [1.18, -11.3, 5.654], [0.038, -8.632, 6.122], [1.194, -4.24, 6.122], [-3.438, -4.24, 6.122], [4.67, -8.632, 6.122], [-0.056, -6.254, 6.036], [1.1, -1.862, 6.036], [3.42, -10.647, 6.036], [4.576, -6.254, 6.036], [-1.07, -7.149, 7.627], [0.086, -2.756, 7.627], [2.406, -11.541, 7.627], [3.562, -7.149, 7.627], [-1.175, -4.769, 7.821], [-0.019, -0.377, 7.821], [2.301, -9.162, 7.821], [3.457, -4.769, 7.821], [1.18, -6.524, 8.265], [-3.451, -6.524, 8.265], [-2.296, -2.131, 8.265], [0.024, -10.916, 8.265], [-0.09, -8.538, 8.452], [1.066, -4.145, 8.452], [-3.566, -4.145, 8.452], [4.542, -8.538, 8.452], [0.087, -5.033, 9.839], [-4.545, -5.03, 9.831], [3.561, -9.422, 9.848], [-1.069, -9.424, 9.856], [-1.179, -7.044, 10.035], [-0.027, -2.65, 10.024], [2.295, -11.435, 10.028], [3.452, -7.043, 10.043], [1.176, -8.786, 10.444], [2.329, -4.395, 10.467], [-2.304, -4.397, 10.449], [5.808, -8.788, 10.43], [1.074, -6.412, 10.647], [-3.569, -6.416, 10.644], [-2.408, -2.025, 10.647], [-0.086, -10.808, 10.652], [0.065, -7.305, 12.235], [1.222, -2.904, 12.168], [-3.396, -2.93, 12.167], [4.716, -7.328, 12.196], [-0.018, -4.928, 12.168], [-4.657, -4.932, 12.164], [3.448, -9.339, 12.205], [-1.175, -9.338, 12.21], [2.313, -6.673, 12.657], [-2.326, -6.678, 12.618], [-1.169, -2.27, 12.607], [1.168, -11.054, 12.632], [1.117, -8.704, 12.723], [2.257, -4.289, 12.823], [-2.333, -4.332, 12.779], [5.774, -8.726, 12.694], [-4.744, -6.758, 14.9], [-3.371, -3.063, 14.913], [-2.51, -9.337, 15.29], [-0.69, -5.703, 15.163], [-0.592, -12.473, 15.058], [1.375, -8.825, 15.272], [-1.002, -3.082, 18.272], [-5.099, -3.806, 18.353], [1.294, -6.043, 18.429], [-2.751, -6.736, 18.351], [3.604, -8.969, 18.481], [-0.462, -9.701, 18.512], [-2.837, -4.25, 21.563], [-1.102, -0.589, 21.563], [-0.519, -7.178, 21.563], [1.216, -3.517, 21.563], [1.798, -10.106, 21.563], [3.533, -6.446, 21.563], [-4.766, -5.714, 24.766], [-3.031, -2.053, 24.766], [-2.448, -8.642, 24.766], [-0.713, -4.982, 24.766], [-0.131, -11.57, 24.766], [1.604, -7.91, 24.766]]}, "work_of_adhesion_is_capped": "The calculated work to part is larger than the metal's own work of cohesion, so the work of adhesion is the latter. The work to part is the interface's, and a margin of under about 0.1 J/m² doesn't settle which would break first.", "run_times": ["search of a film's placings with PET-MAD (88 atoms): 87 s on 16 vCPUs (AMD EPYC).", "r²SCAN+rVV10 relaxation of a slab, 5 runs (24 to 88 atoms): 31 to 169 s each on 16 vCPUs (AMD EPYC)."]}